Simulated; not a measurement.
{"series": "the step X–H + HCl → X–Cl + H₂ (X is the site's own atom), at the dangling bonds in a stack of SiO₂ on strained Si₀.₇₅Ge₀.₂₅(001)", "what_changes": "the site", "about": "These values are gathered from the members' own records, and the series may have further members that aren't given here. A pair of members is compared in the methods that have both. The methods disagree on it if two put it in opposite orders, each by more than any stated margin, and it's otherwise too close to tell if one is within that margin. Signs are counted likewise. A percentage is null where the mean size is within the margin. Agreement between methods doesn't show that they're right.", "quantities": [{"quantity": "the barrier from the start, in eV", "methods_and_checks": ["Plane-wave PAW DFT, with waves that fade out about a cutoff of 510 eV and end at 561, the one k-point (¼, ¼, ¼) and 0.01 eV of Gaussian smearing. A learned potential proposed each route, and r²SCAN and HSE06 each relaxed its ends and its elastic band, unless a member's note says otherwise. The other hybrids are single points on HSE06's path, and the other functionals on r²SCAN's. Each member has its own lowest route, so the partner atoms can differ, as well as what the series changes. A route has a start and an end. Each is this route's own local minimum, with the reactants or the products side by side, and their lowest form can lie well under it. A site alone was relaxed once from the clean stack's structure, with no search for lower forms. Against 10 measured activation energies of H₂'s reaction with dangling bonds and of the H's loss, with zero-point terms, HSE06 was 0.35 eV off on average (16% of their size). That missed our marks, but beat predicting no change between like cases. The others' mean misses were: HISS 0.36 eV (17%), r²SCAN 0.39 eV (18%). At the Si and Ge of a channel, its barriers counted from H₂ in the gas were on average 0.33 eV too low (21%), and its energies to free an H atom 0.48 eV too high (18%). Some of the measured barriers count from H₂ dissolved in the oxide, which could move that first error by 0.1 eV (6%) either way. Those are all in Si, SiGe, SiC or SiO₂, and no other material's, passivant's or step's energy was checked. On SiO₂ on strained Si₀.₇₅Ge₀.₂₅(001): The disorder of so small a cell leaves a built-in field of about 0.5 V/nm in the film, in HSE06, which shifts its levels with depth. The alloy's order has two planes of pure Si and two of half Ge in turn, which a trend with depth will follow. The three planes beside interface 2 have no Ge."], "members": [{"member": "a dangling bond on Si, backed by three O, at H113, 3.6 Å into the amorphous SiO₂ from interface 2, strained Si₀.₇₅Ge₀.₂₅(001) under SiO₂", "HSE06": 1.66, "HISS": 1.85, "r²SCAN": 1.57, "r²SCAN+rVV10": 1.56, "RPBE": 1.46}, {"member": "a dangling bond on Si, backed by two Si and one Ge (a centre of the Pb family), at H106, 0.9 Å into the Si₀.₇₅Ge₀.₂₅ from interface 1, strained Si₀.₇₅Ge₀.₂₅(001) under SiO₂", "HSE06": 0.95, "HISS": 1.08, "r²SCAN": 0.86, "r²SCAN+rVV10": 0.86, "RPBE": 0.81}, {"member": "a dangling bond on Si, backed by two Si and one Ge (a model of the Pb1 centre), at H109, 1.0 Å into the Si₀.₇₅Ge₀.₂₅ from interface 1, strained Si₀.₇₅Ge₀.₂₅(001) under SiO₂", "HSE06": 1.18, "HISS": 1.34, "r²SCAN": 1.12, "r²SCAN+rVV10": 1.11, "RPBE": 1.05}], "agreement": {"margin": 0.05, "all methods": {"on_each_member's_sign": {"agree": 3, "disagree": 0}, "on_each_pair's_order": {"agree": 3, "disagree": 0}}, "HISS against HSE06": {"on_each_member's_sign": {"agree": 3, "disagree": 0}, "on_each_pair's_order": {"agree": 3, "disagree": 0}, "mean_difference": 0.16, "mean_absolute_difference_as_percent_of_the_mean_size": 12.7, "mean_absolute_difference_in_changes_between_members_as_percent_of_their_mean_size": 8.5}, "r²SCAN against HSE06": {"on_each_member's_sign": {"agree": 3, "disagree": 0}, "on_each_pair's_order": {"agree": 3, "disagree": 0}, "mean_difference": -0.08, "mean_absolute_difference_as_percent_of_the_mean_size": 6.3, "mean_absolute_difference_in_changes_between_members_as_percent_of_their_mean_size": 4.2}, "r²SCAN+rVV10 against HSE06": {"on_each_member's_sign": {"agree": 3, "disagree": 0}, "on_each_pair's_order": {"agree": 3, "disagree": 0}, "mean_difference": -0.0867, "mean_absolute_difference_as_percent_of_the_mean_size": 6.9, "mean_absolute_difference_in_changes_between_members_as_percent_of_their_mean_size": 4.2}, "RPBE against HSE06": {"on_each_member's_sign": {"agree": 3, "disagree": 0}, "on_each_pair's_order": {"agree": 3, "disagree": 0}, "mean_difference": -0.157, "mean_absolute_difference_as_percent_of_the_mean_size": 12.4, "mean_absolute_difference_in_changes_between_members_as_percent_of_their_mean_size": 9.9}}}, {"quantity": "the reverse barrier, in eV", "methods_and_checks": ["Plane-wave PAW DFT, with waves that fade out about a cutoff of 510 eV and end at 561, the one k-point (¼, ¼, ¼) and 0.01 eV of Gaussian smearing. A learned potential proposed each route, and r²SCAN and HSE06 each relaxed its ends and its elastic band, unless a member's note says otherwise. The other hybrids are single points on HSE06's path, and the other functionals on r²SCAN's. Each member has its own lowest route, so the partner atoms can differ, as well as what the series changes. A route has a start and an end. Each is this route's own local minimum, with the reactants or the products side by side, and their lowest form can lie well under it. A site alone was relaxed once from the clean stack's structure, with no search for lower forms. Against 10 measured activation energies of H₂'s reaction with dangling bonds and of the H's loss, with zero-point terms, HSE06 was 0.35 eV off on average (16% of their size). That missed our marks, but beat predicting no change between like cases. The others' mean misses were: HISS 0.36 eV (17%), r²SCAN 0.39 eV (18%). At the Si and Ge of a channel, its barriers counted from H₂ in the gas were on average 0.33 eV too low (21%), and its energies to free an H atom 0.48 eV too high (18%). Some of the measured barriers count from H₂ dissolved in the oxide, which could move that first error by 0.1 eV (6%) either way. Those are all in Si, SiGe, SiC or SiO₂, and no other material's, passivant's or step's energy was checked. On SiO₂ on strained Si₀.₇₅Ge₀.₂₅(001): The disorder of so small a cell leaves a built-in field of about 0.5 V/nm in the film, in HSE06, which shifts its levels with depth. The alloy's order has two planes of pure Si and two of half Ge in turn, which a trend with depth will follow. The three planes beside interface 2 have no Ge."], "members": [{"member": "a dangling bond on Si, backed by three O, at H113, 3.6 Å into the amorphous SiO₂ from interface 2, strained Si₀.₇₅Ge₀.₂₅(001) under SiO₂", "HSE06": 2.06, "HISS": 2.25, "r²SCAN": 2.07, "r²SCAN+rVV10": 2.08, "RPBE": 1.86}, {"member": "a dangling bond on Si, backed by two Si and one Ge (a centre of the Pb family), at H106, 0.9 Å into the Si₀.₇₅Ge₀.₂₅ from interface 1, strained Si₀.₇₅Ge₀.₂₅(001) under SiO₂", "HSE06": 1.72, "HISS": 1.86, "r²SCAN": 1.72, "r²SCAN+rVV10": 1.72, "RPBE": 1.65}, {"member": "a dangling bond on Si, backed by two Si and one Ge (a model of the Pb1 centre), at H109, 1.0 Å into the Si₀.₇₅Ge₀.₂₅ from interface 1, strained Si₀.₇₅Ge₀.₂₅(001) under SiO₂", "HSE06": 0.92, "HISS": 1.04, "r²SCAN": 0.92, "r²SCAN+rVV10": 0.92, "RPBE": 0.79}], "agreement": {"margin": 0.05, "all methods": {"on_each_member's_sign": {"agree": 3, "disagree": 0}, "on_each_pair's_order": {"agree": 3, "disagree": 0}}, "HISS against HSE06": {"on_each_member's_sign": {"agree": 3, "disagree": 0}, "on_each_pair's_order": {"agree": 3, "disagree": 0}, "mean_difference": 0.15, "mean_absolute_difference_as_percent_of_the_mean_size": 9.6, "mean_absolute_difference_in_changes_between_members_as_percent_of_their_mean_size": 6.1}, "r²SCAN against HSE06": {"on_each_member's_sign": {"agree": 3, "disagree": 0}, "on_each_pair's_order": {"agree": 3, "disagree": 0}, "mean_difference": 0.00333, "mean_absolute_difference_as_percent_of_the_mean_size": 0.2, "mean_absolute_difference_in_changes_between_members_as_percent_of_their_mean_size": 0.9}, "r²SCAN+rVV10 against HSE06": {"on_each_member's_sign": {"agree": 3, "disagree": 0}, "on_each_pair's_order": {"agree": 3, "disagree": 0}, "mean_difference": 0.00667, "mean_absolute_difference_as_percent_of_the_mean_size": 0.4, "mean_absolute_difference_in_changes_between_members_as_percent_of_their_mean_size": 1.8}, "RPBE against HSE06": {"on_each_member's_sign": {"agree": 3, "disagree": 0}, "on_each_pair's_order": {"agree": 3, "disagree": 0}, "mean_difference": -0.133, "mean_absolute_difference_as_percent_of_the_mean_size": 8.5, "mean_absolute_difference_in_changes_between_members_as_percent_of_their_mean_size": 11.4}}}, {"quantity": "the reaction energy, in eV", "methods_and_checks": ["Plane-wave PAW DFT, with waves that fade out about a cutoff of 510 eV and end at 561, the one k-point (¼, ¼, ¼) and 0.01 eV of Gaussian smearing. A learned potential proposed each route, and r²SCAN and HSE06 each relaxed its ends and its elastic band, unless a member's note says otherwise. The other hybrids are single points on HSE06's path, and the other functionals on r²SCAN's. Each member has its own lowest route, so the partner atoms can differ, as well as what the series changes. A route has a start and an end. Each is this route's own local minimum, with the reactants or the products side by side, and their lowest form can lie well under it. A site alone was relaxed once from the clean stack's structure, with no search for lower forms. Against 10 measured activation energies of H₂'s reaction with dangling bonds and of the H's loss, with zero-point terms, HSE06 was 0.35 eV off on average (16% of their size). That missed our marks, but beat predicting no change between like cases. The others' mean misses were: HISS 0.36 eV (17%), r²SCAN 0.39 eV (18%). At the Si and Ge of a channel, its barriers counted from H₂ in the gas were on average 0.33 eV too low (21%), and its energies to free an H atom 0.48 eV too high (18%). Some of the measured barriers count from H₂ dissolved in the oxide, which could move that first error by 0.1 eV (6%) either way. Those are all in Si, SiGe, SiC or SiO₂, and no other material's, passivant's or step's energy was checked. On SiO₂ on strained Si₀.₇₅Ge₀.₂₅(001): The disorder of so small a cell leaves a built-in field of about 0.5 V/nm in the film, in HSE06, which shifts its levels with depth. The alloy's order has two planes of pure Si and two of half Ge in turn, which a trend with depth will follow. The three planes beside interface 2 have no Ge."], "members": [{"member": "a dangling bond on Si, backed by three O, at H113, 3.6 Å into the amorphous SiO₂ from interface 2, strained Si₀.₇₅Ge₀.₂₅(001) under SiO₂", "HSE06": -0.39, "HISS": -0.4, "r²SCAN": -0.5, "r²SCAN+rVV10": -0.52, "RPBE": -0.4}, {"member": "a dangling bond on Si, backed by two Si and one Ge (a centre of the Pb family), at H106, 0.9 Å into the Si₀.₇₅Ge₀.₂₅ from interface 1, strained Si₀.₇₅Ge₀.₂₅(001) under SiO₂", "HSE06": -0.78, "HISS": -0.77, "r²SCAN": -0.85, "r²SCAN+rVV10": -0.86, "RPBE": -0.84}, {"member": "a dangling bond on Si, backed by two Si and one Ge (a model of the Pb1 centre), at H109, 1.0 Å into the Si₀.₇₅Ge₀.₂₅ from interface 1, strained Si₀.₇₅Ge₀.₂₅(001) under SiO₂", "HSE06": 0.26, "HISS": 0.3, "r²SCAN": 0.2, "r²SCAN+rVV10": 0.19, "RPBE": 0.26}], "agreement": {"margin": 0.05, "all methods": {"on_each_member's_sign": {"agree": 3, "disagree": 0}, "on_each_pair's_order": {"agree": 3, "disagree": 0}}, "HISS against HSE06": {"on_each_member's_sign": {"agree": 3, "disagree": 0}, "on_each_pair's_order": {"agree": 3, "disagree": 0}, "mean_difference": 0.0133, "mean_absolute_difference_as_percent_of_the_mean_size": 4.2, "mean_absolute_difference_in_changes_between_members_as_percent_of_their_mean_size": 4.8}, "r²SCAN against HSE06": {"on_each_member's_sign": {"agree": 3, "disagree": 0}, "on_each_pair's_order": {"agree": 3, "disagree": 0}, "mean_difference": -0.08, "mean_absolute_difference_as_percent_of_the_mean_size": 16.8, "mean_absolute_difference_in_changes_between_members_as_percent_of_their_mean_size": 4.8}, "r²SCAN+rVV10 against HSE06": {"on_each_member's_sign": {"agree": 3, "disagree": 0}, "on_each_pair's_order": {"agree": 3, "disagree": 0}, "mean_difference": -0.0933, "mean_absolute_difference_as_percent_of_the_mean_size": 19.6, "mean_absolute_difference_in_changes_between_members_as_percent_of_their_mean_size": 5.8}, "RPBE against HSE06": {"on_each_member's_sign": {"agree": 3, "disagree": 0}, "on_each_pair's_order": {"agree": 3, "disagree": 0}, "mean_difference": -0.0233, "mean_absolute_difference_as_percent_of_the_mean_size": 4.9, "mean_absolute_difference_in_changes_between_members_as_percent_of_their_mean_size": 5.8}}}, {"quantity": "the top's height over the separated reactants, with the site neutral, any molecule in the gas and any carrier at the band edge of Si₀.₇₅Ge₀.₂₅, in eV", "methods_and_checks": ["Plane-wave PAW DFT, with waves that fade out about a cutoff of 510 eV and end at 561, the one k-point (¼, ¼, ¼) and 0.01 eV of Gaussian smearing. A learned potential proposed each route, and r²SCAN and HSE06 each relaxed its ends and its elastic band, unless a member's note says otherwise. The other hybrids are single points on HSE06's path, and the other functionals on r²SCAN's. Each member has its own lowest route, so the partner atoms can differ, as well as what the series changes. A route has a start and an end. Each is this route's own local minimum, with the reactants or the products side by side, and their lowest form can lie well under it. A site alone was relaxed once from the clean stack's structure, with no search for lower forms. Against 10 measured activation energies of H₂'s reaction with dangling bonds and of the H's loss, with zero-point terms, HSE06 was 0.35 eV off on average (16% of their size). That missed our marks, but beat predicting no change between like cases. The others' mean misses were: HISS 0.36 eV (17%), r²SCAN 0.39 eV (18%). At the Si and Ge of a channel, its barriers counted from H₂ in the gas were on average 0.33 eV too low (21%), and its energies to free an H atom 0.48 eV too high (18%). Some of the measured barriers count from H₂ dissolved in the oxide, which could move that first error by 0.1 eV (6%) either way. Those are all in Si, SiGe, SiC or SiO₂, and no other material's, passivant's or step's energy was checked. On SiO₂ on strained Si₀.₇₅Ge₀.₂₅(001): The disorder of so small a cell leaves a built-in field of about 0.5 V/nm in the film, in HSE06, which shifts its levels with depth. The alloy's order has two planes of pure Si and two of half Ge in turn, which a trend with depth will follow. The three planes beside interface 2 have no Ge."], "members": [{"member": "a dangling bond on Si, backed by three O, at H113, 3.6 Å into the amorphous SiO₂ from interface 2, strained Si₀.₇₅Ge₀.₂₅(001) under SiO₂", "HSE06": 1.78, "HISS": 1.91, "r²SCAN": 1.49, "r²SCAN+rVV10": 1.23, "RPBE": 1.94}, {"member": "a dangling bond on Si, backed by two Si and one Ge (a centre of the Pb family), at H106, 0.9 Å into the Si₀.₇₅Ge₀.₂₅ from interface 1, strained Si₀.₇₅Ge₀.₂₅(001) under SiO₂", "HSE06": 1.71, "HISS": 1.77, "r²SCAN": 1.38, "r²SCAN+rVV10": 1.09, "RPBE": 2.11}, {"member": "a dangling bond on Si, backed by two Si and one Ge (a model of the Pb1 centre), at H109, 1.0 Å into the Si₀.₇₅Ge₀.₂₅ from interface 1, strained Si₀.₇₅Ge₀.₂₅(001) under SiO₂", "HSE06": 2.05, "HISS": 2.08, "r²SCAN": 1.75, "r²SCAN+rVV10": 1.45, "RPBE": 2.49}], "agreement": {"margin": 0.05, "all methods": {"on_each_member's_sign": {"agree": 3, "disagree": 0}, "on_each_pair's_order": {"agree": 2, "disagree": 1}}, "HISS against HSE06": {"on_each_member's_sign": {"agree": 3, "disagree": 0}, "on_each_pair's_order": {"agree": 3, "disagree": 0}, "mean_difference": 0.0733, "mean_absolute_difference_as_percent_of_the_mean_size": 4.0, "mean_absolute_difference_in_changes_between_members_as_percent_of_their_mean_size": 29.4}, "r²SCAN against HSE06": {"on_each_member's_sign": {"agree": 3, "disagree": 0}, "on_each_pair's_order": {"agree": 3, "disagree": 0}, "mean_difference": -0.307, "mean_absolute_difference_as_percent_of_the_mean_size": 16.6, "mean_absolute_difference_in_changes_between_members_as_percent_of_their_mean_size": 11.8}, "r²SCAN+rVV10 against HSE06": {"on_each_member's_sign": {"agree": 3, "disagree": 0}, "on_each_pair's_order": {"agree": 3, "disagree": 0}, "mean_difference": -0.59, "mean_absolute_difference_as_percent_of_the_mean_size": 31.9, "mean_absolute_difference_in_changes_between_members_as_percent_of_their_mean_size": 20.6}, "RPBE against HSE06": {"on_each_member's_sign": {"agree": 3, "disagree": 0}, "on_each_pair's_order": {"agree": 2, "disagree": 1}, "mean_difference": 0.333, "mean_absolute_difference_as_percent_of_the_mean_size": 18.1, "mean_absolute_difference_in_changes_between_members_as_percent_of_their_mean_size": 82.4}}}, {"quantity": "the reaction energy between the separated reactants and products, in eV", "methods_and_checks": ["Plane-wave PAW DFT, with waves that fade out about a cutoff of 510 eV and end at 561, the one k-point (¼, ¼, ¼) and 0.01 eV of Gaussian smearing. A learned potential proposed each route, and r²SCAN and HSE06 each relaxed its ends and its elastic band, unless a member's note says otherwise. The other hybrids are single points on HSE06's path, and the other functionals on r²SCAN's. Each member has its own lowest route, so the partner atoms can differ, as well as what the series changes. A route has a start and an end. Each is this route's own local minimum, with the reactants or the products side by side, and their lowest form can lie well under it. A site alone was relaxed once from the clean stack's structure, with no search for lower forms. Against 10 measured activation energies of H₂'s reaction with dangling bonds and of the H's loss, with zero-point terms, HSE06 was 0.35 eV off on average (16% of their size). That missed our marks, but beat predicting no change between like cases. The others' mean misses were: HISS 0.36 eV (17%), r²SCAN 0.39 eV (18%). At the Si and Ge of a channel, its barriers counted from H₂ in the gas were on average 0.33 eV too low (21%), and its energies to free an H atom 0.48 eV too high (18%). Some of the measured barriers count from H₂ dissolved in the oxide, which could move that first error by 0.1 eV (6%) either way. Those are all in Si, SiGe, SiC or SiO₂, and no other material's, passivant's or step's energy was checked. On SiO₂ on strained Si₀.₇₅Ge₀.₂₅(001): The disorder of so small a cell leaves a built-in field of about 0.5 V/nm in the film, in HSE06, which shifts its levels with depth. The alloy's order has two planes of pure Si and two of half Ge in turn, which a trend with depth will follow. The three planes beside interface 2 have no Ge."], "members": [{"member": "a dangling bond on Si, backed by three O, at H113, 3.6 Å into the amorphous SiO₂ from interface 2, strained Si₀.₇₅Ge₀.₂₅(001) under SiO₂", "HSE06": -0.67, "HISS": -0.68, "r²SCAN": -0.87, "r²SCAN+rVV10": -1.04, "RPBE": -0.56}, {"member": "a dangling bond on Si, backed by two Si and one Ge (a centre of the Pb family), at H106, 0.9 Å into the Si₀.₇₅Ge₀.₂₅ from interface 1, strained Si₀.₇₅Ge₀.₂₅(001) under SiO₂", "HSE06": -0.36, "HISS": -0.4, "r²SCAN": -0.6, "r²SCAN+rVV10": -0.79, "RPBE": -0.16}, {"member": "a dangling bond on Si, backed by two Si and one Ge (a model of the Pb1 centre), at H109, 1.0 Å into the Si₀.₇₅Ge₀.₂₅ from interface 1, strained Si₀.₇₅Ge₀.₂₅(001) under SiO₂", "HSE06": 0.29, "HISS": 0.26, "r²SCAN": 0.06, "r²SCAN+rVV10": -0.13, "RPBE": 0.57}], "agreement": {"margin": 0.05, "all methods": {"on_each_member's_sign": {"agree": 2, "disagree": 1}, "on_each_pair's_order": {"agree": 3, "disagree": 0}}, "HISS against HSE06": {"on_each_member's_sign": {"agree": 3, "disagree": 0}, "on_each_pair's_order": {"agree": 3, "disagree": 0}, "mean_difference": -0.0267, "mean_absolute_difference_as_percent_of_the_mean_size": 6.1, "mean_absolute_difference_in_changes_between_members_as_percent_of_their_mean_size": 3.1}, "r²SCAN against HSE06": {"on_each_member's_sign": {"agree": 3, "disagree": 0}, "on_each_pair's_order": {"agree": 3, "disagree": 0}, "mean_difference": -0.223, "mean_absolute_difference_as_percent_of_the_mean_size": 50.8, "mean_absolute_difference_in_changes_between_members_as_percent_of_their_mean_size": 4.2}, "r²SCAN+rVV10 against HSE06": {"on_each_member's_sign": {"agree": 2, "disagree": 1}, "on_each_pair's_order": {"agree": 3, "disagree": 0}, "mean_difference": -0.407, "mean_absolute_difference_as_percent_of_the_mean_size": 92.4, "mean_absolute_difference_in_changes_between_members_as_percent_of_their_mean_size": 6.3}, "RPBE against HSE06": {"on_each_member's_sign": {"agree": 3, "disagree": 0}, "on_each_pair's_order": {"agree": 3, "disagree": 0}, "mean_difference": 0.197, "mean_absolute_difference_as_percent_of_the_mean_size": 44.7, "mean_absolute_difference_in_changes_between_members_as_percent_of_their_mean_size": 17.7}}}]}